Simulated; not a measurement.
{"formula": "Na3Cd2NpS6", "space_group": "C2/m", "property": "band gap", "method": {"name": "HSE06, without phonons or spin–orbit coupling", "program": "dft", "known_error": "We have no test on such magnets, and in our tests on four magnetic dioxides of actinides HSE06 missed the measured gap by 0.3 eV on average."}, "notes": ["Whether the gap is direct is judged in the zone of the magnetic cell, which is twice as large as the crystal's primitive cell and folds its bands.", "Spin–orbit coupling, which is left out, splits a partly filled f shell, and may change this gap markedly.", "The remaining notes are on the crystal's structure and ground state.", "A partly filled 5f shell has several states in r²SCAN, and a calculation can end in one that is up to 0.1 eV per atom above the lowest, with another gap and another ranking of the magnetic orders.", "The ground state's moments on neptunium are the spins alone, without the orbital moments that spin–orbit coupling brings. The real moments on neptunium, and their order, may be quite different, or they may vanish.", "r²SCAN puts the filled 5f levels of neptunium too high and the empty ones too low, so the real gap may be much wider than r²SCAN's.", "r²SCAN can choose the wrong magnetic order, or give one to a crystal that really has none."], "values": {"band_gap_eV": 1.55, "gap_type": "indirect", "least_direct_gap_eV": 1.61, "band_gap_with_spin_orbit_eV": null}, "structure": {"cell": {"a": 6.687, "b": 11.59, "c": 7.047, "beta": 108.43}, "sites": [["Na", "2a", 0, 0, 0], ["Na", "4g", 0, 0.3296, 0], ["Cd", "4h", 0, 0.1665, 0.5], ["Np", "2d", 0, 0.5, 0.5], ["S", "4i", 0.2545, 0, 0.7276], ["S", "8j", 0.2376, 0.3387, 0.729]], "relaxed_in": "r²SCAN", "starting_structure": "a calculated one from the Alexandria database"}, "ground_state": {"method": "r²SCAN", "program": "dft", "energy_above_hull_meV_per_atom": 47, "band_gap_eV": 0.88, "band_gap_with_spin_orbit_eV": 0.72, "magnetic_order": "antiferromagnetic"}, "notes_on_the_results": {"notes": ["HSE06 with spin–orbit coupling isn't set up here for magnets. The change that the coupling makes in r²SCAN would leave a gap of 1.39 eV, but what it does to this partly filled shell there needn't hold in HSE06."]}, "run_times": {"this_property": ["HSE06 single point with band energies (24 atoms, 20 k-points, bands at 10 k-points, spin-polarised): 22 min on 16 vCPUs (Intel Xeon).", "HSE06 single point with band energies (24 atoms, 20 k-points, bands at 10 k-points, spin-polarised): 25 min on 32 vCPUs (Intel Xeon).", "PBEsol+U single point, 2 runs (24 atoms, 6 k-points, spin-polarised): 28 to 40 s each on 4 vCPUs (Intel Xeon).", "PBEsol+U search for the lowest filling of the orbitals (24 atoms, 6 k-points, spin-polarised, light settings): 11 min on 4 vCPUs (Intel Xeon).", "Together these used 20 vCPU-hours."]}}